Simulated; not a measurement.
{"property": "adsorption energy", "adsorbate": "SiCl4", "adsorbate_name": "silicon tetrachloride", "adsorbate_formula": "Cl4Si", "surface": "bare amorphous InGaZnO₄", "series": ["Adsorption of the chlorosilanes on bare amorphous InGaZnO₄, changing the number of Cl", "Adsorption of the methylchlorosilanes on bare amorphous InGaZnO₄, changing the number of Cl", "Adsorption of the compounds SiX4 on bare amorphous InGaZnO₄, changing the ligands", "Adsorption of the compounds MCl4 on bare amorphous InGaZnO₄, changing the central atom M"], "definition": "The energy of the slab with one adsorbate, less those of the relaxed clean slab and the free adsorbate, so that a negative one means binding. It has no zero-point, thermal or spin–orbit term.", "method": "Plane-wave PAW DFT, with a dipole correction and Gaussian smearing of 0.01 eV, extrapolated to none. r²SCAN+rVV10 relaxed the slabs at a cutoff of 570 eV with the Γ point. rev-vdW-DF2, RPBE-D3, HSE06-D3 and ωB97M-V are self-consistent single points on those structures, at 510 eV (570 for ωB97M-V). D3 is the dftd3 library's, with zero damping for RPBE and Becke–Johnson damping for HSE06. The free adsorbate is in a box, at Γ. The DFT code's cutoffs are the middle of a smooth edge, and its single points have its search for lower electronic states. The slab's runs have no spin, and that with the adsorbate was tested for a magnetic state.", "slab": "The slab was cut from a glass that the learned potential PET-MAD-S 1.6 quenched from the melt, and that r²SCAN+rVV10 relaxed to zero stress. Its lower part is held, and carries three split water molecules. That potential placed the water, and annealed the slab, and r²SCAN+rVV10 then chose among several forms. Its cell has 51 O, 12 Zn, 12 In, 12 Ga and 6 H, and one adsorbate on one side, which is 0.86 per nm².", "search": "The learned potential PET-MAD with D3 and another learned potential proposed poses from 208 starts and 48 further moves. DFT took a few steps in 13 trials, and went on to relax 5. The search was for the whole molecule, and didn't look for its reactions, whose products may lie much lower. Starts were put in contact, so a barrier may lie between the gas and a structure here.", "known_errors": "Against 25 measured energies of small molecules on bare MgO, TiO₂ and ZnO, r²SCAN+rVV10 passed our check. It missed them by 0.12 eV on average (20% of their mean), always binding too strongly, and changes between like cases by 0.08 eV (23%). The other methods' errors in the energies were 9% in rev-vdW-DF2, 17% in RPBE-D3, 24% in HSE06-D3 and 19% in ωB97M-V. None of those adsorbates had Cl or Si, so this case counts as unchecked. In 76 adsorptions of molecules on silicon and, less often, its oxide and nitride, mostly weak ones, the mean differences from our values corrected to CCSD(T) were 8% (0.05 eV) for r²SCAN+rVV10, 10% for rev-vdW-DF2, 12% for ωB97M-V, 15% for RPBE-D3 and 17% for HSE06-D3. In 70 random cases, two searches that were at least as thorough as this one differed by over 0.05 eV in five (by up to 1.2 eV, or about 50%), and in a sixth only one of them found a minimum with the molecule whole. So a lower structure is missed in a few per cent or more. In 25 cases, 1.3 to 2 times the area moved the energy by 0.02 eV on average (1%), and 0.19 at most. In 27 cases on nine crystalline faces, a slab half as thick again moved it by 0.01 eV on average (1%) and 0.08 at most, but on rutile TiO₂(110) the thickness moved it by up to 0.3 eV (12%). ", "notes": ["This is one patch of 1.2 nm² of one glass, whose sites differ from each other and from other patches'."], "adsorption_energy_eV": {"r²SCAN+rVV10": -1.37, "rev-vdW-DF2": -1.0, "RPBE-D3": -0.84, "HSE06-D3": -1.5, "ωB97M-V": -1.42}, "agreement": "The 5 functionals agree on the sign. They span 0.66 eV, or 48% of r²SCAN+rVV10's value.", "lower_product_from_another_start": {"about": "So in r²SCAN+rVV10 the whole adsorbate is at best metastable. The barrier to this wasn't calculated and may be high, and other products may lie lower.", "binding": "It is split into Cl3Si (bonded to the surface's O and Zn) and Cl (bonded to the surface's Ga). Within the adsorbate 1 Si–Cl bond opened. Within the slab 1 Ga–O bond opened.", "energy_from_the_same_zero_eV": {"r²SCAN+rVV10": -3.12, "rev-vdW-DF2": -2.66, "RPBE-D3": -2.6, "HSE06-D3": -3.27, "ωB97M-V": -3.19}}, "log10_of_the_desorption_rate_per_s": {"about": "Only an estimate, which takes the binding energy for the barrier. Its prefactor of 1e16 per second is assumed, and could be off by two or three powers of ten. Each 0.1 eV of error in the energy is about another, and r²SCAN+rVV10 mostly binds too strongly, so the true rate is probably higher, and may lie outside the range. A reaction may come first.", "150 °C": {"r²SCAN+rVV10": 0, "range_over_the_functionals": [-2, 6]}, "300 °C": {"r²SCAN+rVV10": 4, "range_over_the_functionals": [3, 9]}}, "in_r²SCAN+rVV10": {"geometry": {"about": "A bond here is a distance within 0.4 Å of the sum of two covalent radii, or 0.3 Å with H.", "binding": "Its Si is bonded to 1 O of the surface; 1 of its Cl is bonded to 1 Zn of the surface.", "bonds_to_the_surface": {"adsorbate Si (which had bonds to 4 Cl) to surface O (which had bonds to 3 Zn)": {"ang": [1.74], "bond_index_ICOBI": [0.62]}, "adsorbate Cl (which had bonds to 1 Si) to surface Zn (which had bonds to 3 O)": {"ang": [2.35], "bond_index_ICOBI": [0.2]}}, "height_of_its_lowest_Cl_over_the_outermost_O_ang": -0.68, "its_most_changed_bonds_free_and_adsorbed_ang": {"Si–Cl": [[2.022, 2.278], [2.022, 2.159], [2.022, 2.087], [2.022, 2.084]]}, "largest_move_in_the_slab_but_for_H_ang": {"Zn": 0.46}, "shortest_distance_to_its_periodic_images_ang": 7.28}, "parts_of_the_energy_eV": {"straining_the_slab": 0.72, "straining_the_adsorbate": 2.0, "joining_the_two_in_those_shapes": -4.09}, "rVV10's_term_within_the_whole_eV": -0.54, "bader_charges_e": {"net_on_the_adsorbate's_atoms": 0.11, "at_its_closest_bonds_before_and_after": {"adsorbate Si (which had bonds to 4 Cl)": [3.03, 3.02], "surface O (which had bonds to 3 Zn)": [-1.22, -1.45], "adsorbate Cl (which had bonds to 1 Si)": [-0.76, -0.68], "surface Zn (which had bonds to 3 O)": [1.28, 1.3]}}, "dipole_of_the_free_adsorbate_debye": 0.0, "shift_of_the_vacuum_level_on_adsorption_eV": 0.37, "vibrations": {"about": "Harmonic and unscaled. The slab is fixed but for atoms bonded to the adsorbate (unless 6.5 or more times as heavy as their partner), so some modes are partly the slab's. The zero-point change is with all of it fixed. The adsorbed list has only modes with over 12% of their kinetic energy on the adsorbate, so it may lack the Si–O stretching against the surface, in which mostly the slab's lighter atom moves. Modes against the surface are rough, and those under 100 cm⁻¹ aren't listed.", "free_per_cm": [614, 611, 611, 416, 218, 218, 218, 145, 145], "adsorbed_per_cm": [695, 535, 519, 499, 441, 417, 310, 296, 281, 234, 227, 188, 174, 143, 109], "change_of_zero_point_energy_on_adsorption_eV": 0.02}, "other_relaxed_structures": [{"binding": "Its Cl is near enough to the surface's Ga for a long or partial bond.", "closest_bonds": ["adsorbate Cl (which had bonds to 1 Si) to surface Ga (which had bonds to 4 O), 2.86 Å"], "energy_from_the_same_zero_eV": -0.86}], "structure": {"about": "In Å, from the slab's nearest atom, with z along the outward normal.", "cell_ang": [[10.829, 0.0, 0.0], [0.318, 10.751, 0.0], [0.0, 0.0, 32.0]], "adsorbate": ["Si 0.78 -0.11 1.56", "Cl -1.23 0.60 2.34", "Cl 1.48 -0.09 3.52", "Cl 1.21 -2.12 1.19", "Cl 2.20 1.39 0.91"], "nearest_atoms_of_the_slab": ["O 0.00 0.00 0.00", "Zn -1.96 -0.47 0.38", "Ga 4.44 0.13 -0.19", "Zn 1.41 -0.19 -1.50", "O 4.96 1.86 -0.56", "O 3.29 -0.37 -1.56", "Zn -0.70 1.68 -0.77", "O 1.37 -5.44 0.69", "O -2.98 -1.95 0.73", "O 4.81 -0.95 1.23", "O -2.65 0.87 -0.88", "O 2.13 3.67 -1.86", "O 0.36 1.45 -2.42"]}}, "orbital_levels_from_the_vacuum_eV": {"about": "A thin slab's edges differ from a thick crystal's, and may be those of either face. An empty level within 1.2 eV of the vacuum is left out.", "r²SCAN+rVV10": {"clean_slab_over_the_whole_zone": {"highest_filled": -7.22, "lowest_empty": -5.28}, "free_adsorbate": {"highest_filled": -8.47, "lowest_empty": -1.39}, "with_the_adsorbate_on_the_mesh": {"highest_filled": -7.52, "lowest_empty": -5.62, "shares_of_those_on_the_adsorbate": [0.0, 0.01]}}, "HSE06": {"clean_slab_over_the_whole_zone": {"highest_filled": -8.01, "lowest_empty": -4.99}, "free_adsorbate": {"highest_filled": -9.15, "lowest_empty": -1.26}, "with_the_adsorbate_on_the_mesh": {"highest_filled": -8.31, "lowest_empty": -5.35, "shares_of_those_on_the_adsorbate": [0.0, 0.01]}}}, "runs_below": "They are those on the slab with its adsorbate, and any that ran out of memory. The references' had like inputs, and are left out with their warnings. The first steps were stopped after six on purpose, which the DFT code can call a failure.", "run_times": ["relaxations with a learned potential, and not DFT (98 atoms): 33 s on one shared H100.", "search for poses with the learned potential PET-MAD-S 1.6.0 and D3 (98 atoms): 843 s on 16 vCPUs (AMD EPYC).", "r²SCAN+rVV10 first steps from several poses in the DFT code, 4 runs (98 atoms): 156 to 380 s each on 8 vCPUs (AMD EPYC).", "r²SCAN+rVV10 relaxation, 5 runs (98 atoms): 51 to 142 s each on 8 vCPUs (AMD EPYC).", "r²SCAN+rVV10 forces at displaced structures, for vibrations, in the DFT code (98 atoms): 1,617 s on 8 vCPUs (AMD EPYC).", "r²SCAN+rVV10 single point, 3 runs (98 atoms): 122 to 244 s each on 8 vCPUs (AMD EPYC).", "rev-vdW-DF2 and RPBE single points, 2 runs (98 atoms): 43 to 51 s each on 8 vCPUs (AMD EPYC).", "HSE06 single point, 2 runs (98 atoms): 13 to 16 s each on one H200.", "ωB97M-V single point, 2 runs (98 atoms): 18 to 20 s each on one H200."]}